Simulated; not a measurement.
{"material": "amorphous Ge₃₁Te₃₇Se₃₂", "family": "selector and phase-change alloys", "design": {"base": "Se", "second": "Ge", "second_percent": 31, "third": "Te", "third_percent": 37, "fourth": null, "fourth_percent": 0}, "nominal_atomic_percent": {"Ge": 31.0, "Se": 32.0, "Te": 37.0}, "method": "One cell of this glass, which learned potentials quenched from the melt and DFT then relaxed. One cell's values scatter about the glass's. The melts were cooled under a load, which was chosen to bring six trial glasses near their measured densities. So fast a quench leaves more disorder than a real glass has, and the composition may really crystallise or unmix. The cells were relaxed in r²SCAN+rVV10 at one k-point, without spin, first by VASP and then more tightly by our DFT code, which moved this cell's atoms by up to 0.54 Å. The density, the neighbours, the spectrum and HSE06's levels are our DFT code's, of the cells as it left them. The moduli, the formation energy and any dielectric constant are VASP's, of the cells as VASP had left them. A cell counts as relaxed if no force is over 0.15 eV/Å. A learned potential proposes how the ions follow a strain or a field, and directions in which it slides are pinned. That can leave one cell's modulus a fifth too high. The moduli are Voigt's averages, an upper bound. Neighbours are counted within 0.4 Å of the sum of their covalent radii but not across four-membered rings, and their means are over the atoms. The mean bond length averages each kind of bond's median. The formation energy is from the elements' crystals and molecules, whose runs had their own cutoff and k-meshes, with no correction. The electrons' responses are plain r²SCAN's. The spectrum is our DFT code's, of independent electrons on a 2×2×2 mesh, with the empty bands raised by HSE06's shift. Tauc's line is fitted where α is 100,000 to 400,000 per cm. The index is at 1550 nm, from that spectrum alone. The index leaves out the defects' absorption, below the Tauc gap or under 0.25 eV in r²SCAN. From that cut up to the foot of the range of Tauc's fit, or to 0.2 eV above the cut if that is higher, ε₂ is capped by a curve of Tauc's form, (1 − cut/E)², which is scaled to meet the spectrum there, so that ε₂ falls to zero with no step. That shape is a choice. The cut, and the share of ε₂ that the cap keeps, are the whole glass's. A nearly gapless cell's index can be a fifth from the others'. In plain r²SCAN this cell's gap is 0.35 eV at Γ, but 0.16 eV on the spectrum's mesh, so a gap at Γ overstates its band gap.", "check_against_measurements": {"summary": "Against measurements on chalcogenide films and glasses, this method's mean error, and its root-mean-square error in a change, were: density 3% low and 4% (32 cases, and 1 with no value); Young's modulus 14% low and 20% (32 cases); index 7% high and 11% (18 cases); dielectric constant κ 4% high and 24% (8 cases, and 2 with no value); Tauc gap 22% low and 29% (27 cases). Over amorphous materials of all sorts, they were 1% high and 2% for 50 bond lengths, and 1% high and 13% for 53 coordination numbers. Between like materials the Tauc gap did no better than predicting no change. There were too few cases to judge dielectric constant κ. No formation energy or thermal conductivity was compared. The check didn't have the cap on the spectrum, or our DFT code's relaxation, spectra and levels, so the errors with those are untested.", "properties": {"density": {"bar": "met", "least_change_taken_as_resolved": "10%"}, "Young's modulus": {"bar": "missed, with an error in a change of 20%, against a bar of 13% and 44% for predicting no change", "least_change_taken_as_resolved": "22%"}, "refractive index": {"bar": "missed, with an error in a change of 11%, against a bar of 3.5% and 22% for predicting no change", "least_change_taken_as_resolved": "13%"}, "mean bond length": {"bar": "missed, with an error in a change of 2.7% among films, against a bar of 2% and 22% for predicting no change", "least_change_taken_as_resolved": "4%"}, "mean coordination number": {"bar": "missed, with an error in a change of 13% (15% among films), against a bar of 10% and 69% for predicting no change", "least_change_taken_as_resolved": "17%"}}, "failed": {"Tauc gap, between like materials": "an error in a change of 29%, against a bar of 9% and 24% for predicting no change"}}, "atoms_in_the_cell": {"Ge": 31, "Se": 32, "Te": 37}, "density_g_per_cm3": 4.995, "youngs_modulus_gpa": null, "mean_coordination": 2.66, "mean_bond_length_angstrom": 2.527, "formation_energy_ev_per_atom": -0.064, "refractive_index": 3.529, "tauc_gap_ev": 0.677, "bulk_modulus_gpa": null, "shear_modulus_gpa": null, "hse06_gap_between_levels_at_gamma_ev": 0.509, "failures": ["It gave no response to a field. As VASP had left it, its gap in r²SCAN is under 0.25 eV, which is too narrow for a finite field."], "structure_from_the_learned_potential": {"cubic_cell_side_angstrom": 14.574, "positions_angstrom": {"Ge": [[7.003, 13.915, 6.039], [8.107, 9.959, 7.495], [0.911, 3.021, 10.276], [3.255, 8.712, 4.336], [13.703, 9.042, 10.144], [0.169, 7.365, 13.194], [6.108, 9.21, 14.395], [8.352, 2.07, 1.689], [11.259, 3.878, 2.822], [5.007, 2.916, 0.854], [1.819, 12.005, 2.737], [4.996, 5.853, 6.495], [11.17, 7.075, 3.895], [10.349, 10.041, 11.046], [14.06, 0.352, 2.261], [9.86, 11.995, 12.629], [7.453, 7.236, 9.026], [11.398, 1.083, 14.185], [8.1, 5.799, 3.479], [11.512, 2.986, 10.472], [1.602, 11.641, 9.237], [11.026, 7.12, 0.471], [12.896, 6.729, 7.24], [6.273, 2.741, 4.721], [1.319, 5.733, 5.51], [8.6, 13.432, 8.677], [2.328, 14.418, 11.556], [13.395, 4.145, 7.127], [13.497, 4.359, 13.208], [12.929, 0.986, 7.897], [0.101, 13.71, 5.674]], "Se": [[12.123, 0.763, 10.073], [5.843, 7.807, 1.77], [5.233, 0.976, 5.943], [12.446, 6.671, 12.926], [13.365, 2.032, 0.692], [12.949, 13.292, 7.413], [3.194, 4.366, 6.094], [9.86, 0.309, 1.229], [9.081, 0.221, 6.773], [4.918, 3.84, 3.084], [5.35, 7.647, 4.949], [8.409, 1.933, 4.066], [0.612, 1.482, 12.008], [6.891, 4.413, 6.323], [14.379, 10.372, 8.307], [0.835, 12.584, 11.266], [5.092, 6.644, 8.715], [7.2, 9.432, 9.795], [12.563, 6.013, 2.196], [8.808, 7.504, 7.158], [12.724, 10.378, 11.797], [1.039, 7.93, 11.042], [13.541, 4.441, 10.528], [6.429, 12.646, 7.988], [11.576, 2.523, 6.66], [9.257, 7.93, 2.83], [0.764, 6.888, 7.501], [1.202, 5.318, 13.751], [14.196, 4.214, 4.833], [10.228, 5.102, 4.847], [12.01, 7.619, 9.31], [6.501, 1.13, 0.565]], "Te": [[2.65, 2.098, 0.123], [10.385, 3.137, 12.809], [12.236, 9.527, 0.847], [1.422, 7.164, 3.378], [10.292, 11.39, 8.667], [5.643, 4.884, 13.79], [12.295, 8.692, 5.486], [11.713, 11.953, 3.101], [4.648, 11.255, 11.798], [0.432, 11.018, 4.778], [6.177, 11.732, 0.355], [3.755, 10.186, 9.401], [3.666, 10.23, 2.202], [7.251, 12.452, 3.874], [1.475, 1.42, 3.676], [9.103, 4.516, 1.127], [3.001, 4.574, 10.177], [8.414, 8.572, 13.338], [8.399, 5.554, 10.808], [4.007, 0.533, 9.681], [3.548, 14.179, 13.879], [2.324, 13.418, 7.494], [12.059, 13.444, 13.024], [9.834, 4.077, 8.816], [0.505, 9.155, 0.442], [12.264, 14.556, 4.097], [3.915, 6.412, 0.721], [2.866, 10.619, 6.107], [0.767, 2.086, 7.809], [8.48, 0.548, 10.612], [9.438, 10.653, 0.312], [4.767, 2.744, 11.187], [7.604, 13.312, 12.523], [3.342, 13.966, 3.368], [9.537, 11.232, 4.789], [0.015, 12.695, 0.977], [4.038, 8.771, 12.931]]}}, "structure_relaxed_by_dft": {"cubic_cell_side_angstrom": 14.672, "positions_angstrom": {"Ge": [[6.908, 14.129, 6.158], [8.473, 10.043, 7.72], [0.892, 3.021, 10.443], [3.379, 8.801, 4.422], [13.756, 9.116, 10.192], [0.065, 7.429, 13.228], [6.354, 8.991, 14.237], [8.471, 2.149, 1.67], [11.369, 3.986, 2.869], [5.107, 2.83, 0.897], [1.728, 11.96, 2.678], [5.142, 5.966, 6.487], [11.186, 7.194, 3.855], [10.346, 10.17, 11.32], [14.066, 0.241, 2.205], [9.925, 12.152, 12.92], [7.548, 7.351, 9.12], [11.573, 1.184, 14.265], [8.157, 5.856, 3.403], [11.611, 3.135, 10.476], [1.519, 11.793, 9.184], [10.998, 7.157, 0.436], [12.98, 6.792, 7.207], [6.36, 2.812, 4.697], [1.377, 5.816, 5.57], [8.723, 13.651, 8.671], [2.252, 14.467, 11.672], [13.408, 4.162, 7.132], [13.567, 4.417, 13.316], [13.123, 1.038, 7.854], [0.036, 13.679, 5.655]], "Se": [[12.244, 0.915, 10.02], [5.956, 7.762, 1.627], [5.205, 1.153, 5.965], [12.445, 6.682, 13.009], [13.524, 2.099, 0.738], [13.095, 13.413, 7.503], [3.301, 4.52, 6.187], [10.046, 0.428, 1.231], [9.087, 0.26, 6.677], [5.038, 3.925, 3.044], [5.526, 7.748, 4.955], [8.478, 1.948, 4.055], [0.638, 1.514, 12.213], [7.019, 4.512, 6.262], [14.48, 10.362, 8.31], [0.712, 12.695, 11.216], [5.27, 6.603, 8.77], [7.228, 9.614, 9.779], [12.637, 6.118, 2.217], [8.937, 7.693, 7.236], [12.771, 10.407, 11.883], [0.997, 8.017, 11.11], [13.675, 4.522, 10.642], [6.527, 12.853, 8.153], [11.898, 2.339, 6.335], [9.273, 8.018, 2.757], [0.743, 6.941, 7.542], [1.11, 5.424, 13.903], [14.431, 4.227, 4.907], [10.277, 5.23, 4.859], [12.13, 7.639, 9.331], [6.655, 1.089, 0.594]], "Te": [[2.761, 1.865, 0.406], [10.531, 3.178, 12.866], [12.121, 9.597, 0.786], [1.553, 7.24, 3.453], [10.425, 11.603, 8.834], [5.708, 4.721, 13.849], [12.197, 8.857, 5.51], [12.104, 11.639, 3.734], [4.548, 11.341, 11.836], [0.289, 11.054, 4.755], [6.678, 11.468, 0.418], [3.779, 10.506, 9.319], [3.575, 10.191, 2.134], [6.774, 12.416, 4.202], [1.363, 1.132, 3.804], [9.226, 4.571, 1.063], [3.03, 4.49, 10.348], [8.468, 8.127, 13.061], [8.692, 5.865, 10.964], [4.004, 0.411, 9.863], [3.537, 14.127, 13.967], [2.208, 13.572, 7.366], [12.148, 13.656, 13.031], [9.842, 4.112, 8.882], [0.18, 9.229, 0.426], [12.259, 14.368, 4.095], [4.051, 6.367, 0.645], [2.957, 10.772, 6.082], [0.814, 2.247, 7.931], [8.642, 0.607, 10.663], [9.396, 11.383, 0.727], [4.721, 2.607, 11.413], [7.667, 13.403, 12.38], [3.282, 13.838, 3.495], [8.915, 11.136, 5.231], [0.01, 12.752, 0.853], [4.052, 8.847, 13.005]]}}, "structure_as_vasp_had_left_it": {"cubic_cell_side_angstrom": 14.663, "positions_angstrom": {"Ge": [[7.053, 14.14, 6.085], [8.343, 10.112, 7.646], [0.882, 3.001, 10.459], [3.3, 8.772, 4.401], [13.716, 9.097, 10.156], [0.021, 7.428, 13.197], [6.332, 8.911, 14.239], [8.482, 2.125, 1.736], [11.368, 3.996, 2.907], [5.125, 2.82, 0.947], [1.755, 11.953, 2.633], [5.103, 5.988, 6.526], [11.137, 7.224, 3.854], [10.298, 10.155, 11.314], [14.094, 0.268, 2.166], [9.901, 12.143, 12.904], [7.549, 7.363, 9.11], [11.555, 1.186, 14.275], [8.12, 5.84, 3.421], [11.573, 3.08, 10.475], [1.526, 11.753, 9.201], [10.929, 7.164, 0.435], [12.937, 6.816, 7.122], [6.359, 2.831, 4.731], [1.363, 5.786, 5.52], [8.679, 13.627, 8.717], [2.232, 14.416, 11.697], [13.457, 4.193, 7.166], [13.5, 4.417, 13.318], [13.104, 1.022, 7.882], [0.102, 13.751, 5.659]], "Se": [[12.197, 0.849, 10.037], [5.898, 7.702, 1.648], [5.267, 1.093, 5.939], [12.391, 6.683, 12.983], [13.515, 2.132, 0.722], [13.084, 13.394, 7.434], [3.282, 4.515, 6.206], [10.048, 0.404, 1.263], [9.142, 0.343, 6.806], [4.991, 3.911, 3.087], [5.462, 7.794, 5.003], [8.523, 2.034, 4.127], [0.618, 1.475, 12.22], [6.991, 4.54, 6.296], [14.466, 10.365, 8.288], [0.686, 12.653, 11.225], [5.235, 6.654, 8.796], [7.271, 9.588, 9.851], [12.599, 6.138, 2.232], [8.859, 7.691, 7.192], [12.745, 10.367, 11.87], [0.962, 7.981, 11.075], [13.633, 4.483, 10.647], [6.519, 12.812, 8.01], [11.868, 2.402, 6.433], [9.202, 8.014, 2.751], [0.723, 7.026, 7.422], [1.059, 5.422, 13.893], [14.427, 4.16, 4.907], [10.251, 5.253, 4.874], [12.097, 7.631, 9.268], [6.632, 1.03, 0.741]], "Te": [[2.759, 1.947, 0.316], [10.481, 3.163, 12.863], [12.082, 9.603, 0.771], [1.548, 7.165, 3.366], [10.409, 11.64, 8.908], [5.778, 4.676, 13.866], [12.206, 8.908, 5.445], [11.974, 11.808, 3.582], [4.527, 11.309, 11.879], [0.377, 11.124, 4.777], [6.646, 11.399, 0.407], [3.795, 10.467, 9.353], [3.598, 10.173, 2.133], [7.24, 12.589, 3.996], [1.483, 1.153, 3.696], [9.212, 4.543, 1.084], [3.042, 4.454, 10.362], [8.437, 8.019, 13.082], [8.654, 5.777, 10.925], [4.05, 0.32, 9.93], [3.484, 14.108, 14.023], [2.258, 13.545, 7.403], [12.147, 13.634, 13.077], [9.842, 4.089, 8.847], [0.16, 9.222, 0.414], [12.329, 14.519, 4.121], [4.028, 6.288, 0.617], [2.964, 10.786, 6.084], [0.834, 2.181, 7.964], [8.514, 0.625, 10.667], [9.38, 11.354, 0.713], [4.725, 2.563, 11.436], [7.625, 13.393, 12.424], [3.36, 13.815, 3.385], [9.389, 11.297, 5.085], [14.618, 12.701, 0.855], [4.024, 8.784, 12.997]]}}, "notes_on_the_results": {"why_null": "Values of youngs_modulus_gpa, bulk_modulus_gpa and shear_modulus_gpa that aren't known to be sound are left out."}, "run_times": ["melt and quench on a learned NEP in LAMMPS, and an anneal on PET-MAD-S 1.6, 6 runs (100 atoms): 683 to 1,074 s each on 4 vCPUs (AMD EPYC, Intel Xeon).", "r²SCAN+rVV10 relaxation in our DFT code, 6 runs (100 atoms): 120 to 536 s each on 8 vCPUs (AMD EPYC, Intel Xeon).", "r²SCAN optical spectrum and HSE06 levels in our DFT code, 6 runs (100 atoms): 121 to 347 s each on 16 vCPUs (AMD EPYC, Intel Xeon)."]}